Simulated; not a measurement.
{"formula": "Rb2Bi2(SeO3)3F2", "space_group": "Cm", "property": "Seebeck coefficient against doping and temperature", "of": {"carriers": "electrons"}, "method": {"name": "Boltzmann equation at a constant relaxation time, on HSE06's bands with spin–orbit coupling, as our own script fitted them to its levels and r²SCAN's", "program": "The DFT code and BoltzTraP2 26.3.1", "known_error": "In our only tests with gaps over 1 eV in r²SCAN, on three oxides and TiCoSb, whose gaps reach 2.2 eV, it fell short of all 14 measured coefficients, typically by a third."}, "notes": ["BoltzTraP2 interpolated the bands from 167 k-points that symmetry leaves distinct, and misses further points near the edges by about 1 meV.", "Each mass is that of one parabolic band with as many electrons and the same conductivity or Seebeck coefficient.", "The values without an axis are for grains of all orientations side by side. In so low a symmetry the axes are the conductivity's principal ones, which are found anew at each doping and temperature.", "While one sign of carrier conducts, the coefficient depends on how the relaxation time changes with energy, and not on its length. The second set of values has scattering in proportion to the density of states, which in doped crystals missed measurements by more, nearly always falling short, and sometimes had the wrong sign.", "Doping only moves the Fermi level in the static crystal's bands, which is crude at 10²¹ per cm³. Phonon drag and polarons are left out, and whether the crystal can be so doped or so heated isn't calculated.", "The remaining notes are on the crystal's structure and ground state.", "With spin–orbit coupling a gap in r²SCAN is usually too narrow, so it needn't be nearer the real one than the gap without."], "structure": {"cell": {"a": 13.189, "b": 5.971, "c": 7.719, "beta": 92.91}, "sites": [["Rb", "2a", 0, 0, 0], ["Rb", "2a", 0.4246, 0, 0.3419], ["Bi", "2a", 0.1151, 0, 0.5226], ["Bi", "2a", 0.7115, 0, 0.1821], ["Se", "2a", 0.3088, 0, 0.8973], ["Se", "2a", 0.6117, 0, 0.7498], ["Se", "2a", 0.8432, 0, 0.5623], ["O", "2a", 0.1878, 0, 0.8135], ["O", "2a", 0.5843, 0, 0.9635], ["O", "2a", 0.9415, 0, 0.4246], ["O", "4b", 0.0378, 0.2849, 0.6683], ["O", "4b", 0.2723, 0.2842, 0.4775], ["O", "4b", 0.3092, 0.2237, 0.0357], ["F", "4b", 0.0973, 0.2522, 0.2669]], "relaxed_in": "r²SCAN", "starting_structure": "a measured one from the Crystallography Open Database"}, "values": {"net_doping_per_cm3": [1e+18, 1e+19, 1e+20, 1e+21], "seebeck_coefficient_microvolt_per_K": {"300 K": [-485, -292, -133, -55], "600 K": [-617, -420, -236, -96], "900 K": [-686, -488, -296, -125]}, "seebeck_coefficient_with_scattering_by_density_of_states_microvolt_per_K": {"300 K": [-408, -216, -53, -24], "600 K": [-520, -323, -137, -33], "900 K": [-592, -394, -202, -59]}, "seebeck_coefficient_by_axis_microvolt_per_K": {"best conducting": {"300 K": [-501, -308, -154, -75], "600 K": [-650, -454, -269, -116], "900 K": [-714, -516, -322, -140]}, "second": {"300 K": [-472, -278, -108, -12], "600 K": [-574, -377, -190, -51], "900 K": [-638, -440, -247, -93]}, "third": {"300 K": [-479, -287, -132, -19], "600 K": [-599, -402, -213, -59], "900 K": [-663, -465, -270, -95]}}, "conductivity_over_relaxation_time_1e18_per_ohm_m_s": {"300 K": [0.025, 0.24, 2.0, 9.5], "600 K": [0.015, 0.15, 1.4, 8.9], "900 K": [0.011, 0.11, 1.1, 8.0]}, "conductivity_over_relaxation_time_by_axis_1e18_per_ohm_m_s": {"best conducting": {"300 K": [0.03, 0.29, 2.6, 19], "600 K": [0.023, 0.23, 2.2, 18], "900 K": [0.019, 0.19, 1.9, 16]}, "second": {"300 K": [0.029, 0.28, 2.1, 6.0], "600 K": [0.014, 0.14, 1.2, 5.1], "900 K": [0.0084, 0.083, 0.76, 4.3]}, "third": {"300 K": [0.015, 0.15, 1.2, 3.6], "600 K": [0.0089, 0.088, 0.77, 3.5], "900 K": [0.0059, 0.058, 0.54, 3.2]}}, "fermi_level_above_the_conduction_band_bottom_eV": {"300 K": [-0.08, -0.02, 0.06, 0.19], "600 K": [-0.24, -0.12, 0.01, 0.18], "900 K": [-0.43, -0.25, -0.07, 0.15]}, "conductivity_mass_in_electron_masses": {"300 K": [1.1, 1.2, 1.4, 3.0], "600 K": [1.8, 1.8, 2.0, 3.2], "900 K": [2.5, 2.5, 2.7, 3.5]}, "seebeck_mass_in_electron_masses": {"300 K": [0.94, 0.95, 1.1, 1.9], "600 K": [1.3, 1.3, 1.4, 1.7], "900 K": [1.5, 1.5, 1.5, 1.6]}, "highest_power_factor_over_relaxation_time_1e10_W_per_m_K2_s": {"300 K": 3.6, "600 K": 9.6, "900 K": 14}, "doping_at_that_power_factor_per_cm3": {"300 K": 3e+20, "600 K": 4e+20, "900 K": 5e+20}, "seebeck_coefficient_at_that_power_factor_microvolt_per_K": {"300 K": -91, "600 K": -144, "900 K": -168}, "with_a_coefficient_of_at_least_100_microvolt_per_K": {"highest_power_factor_over_relaxation_time_1e10_W_per_m_K2_s": {"300 K": 3.6}, "doping_at_that_power_factor_per_cm3": {"300 K": 2e+20}, "seebeck_coefficient_at_that_power_factor_microvolt_per_K": {"300 K": -101}}, "gap_of_these_bands_eV": 3.82}, "ground_state": {"method": "r²SCAN", "program": "dft", "energy_above_hull_meV_per_atom": 0, "magnetic_order": "none"}, "notes_on_the_results": {"notes": ["The bands are r²SCAN's, corrected by a fit to HSE06's own levels at 38 k-points. Near the edges the fit misses a point that is left out of it by about 4 meV, on average.", "The bands have a gap of 3.82 eV, against a gap of 3.10 eV in r²SCAN with spin–orbit coupling.", "Within 0.3 eV of their bottom, the conduction bands have minima at a point near k = (0.97, 0, 0.12) (2 valleys, in one spin–orbit branch) and at the zone-boundary point k = (0, 0, 0.5) (one valley, in one spin–orbit branch, 0.20 eV higher). Here k is in the reciprocal axes of the conventional cell. Valleys with a barrier of under 15 meV between them count as one. Where the coupling parts the spins, a valley that is named for a point may lie beside it.", "The highest power factor is sought among the dopings of 10¹⁷ to 10²¹ per cm³ that give the coefficient the carriers' own sign, and leave the Fermi level within 0.5 eV of the gap. At 300 K its coefficient is under 100 μV/K in size, so the carriers' own conduction of heat would leave a poor thermoelectric.", "The remaining notes are on the crystal's structure and ground state.", "Without spin–orbit coupling, a wide gap in r²SCAN of an oxide of Bi is typically within about 10% of the measured edge of absorption."]}, "run_times": {"this_property": ["r²SCAN+SOC single point with band energies, 6 runs (18 atoms, 36 k-points): from 13 s (bands at 5 k-points) to 90 s (bands at 50 k-points) on 16 vCPUs, summing to 4.3 min.", "Gaussian-process model of a hybrid's correction to the bands, 3 runs: 1 to 2 s each on 4 vCPUs (Intel Xeon), summing to 5 s.", "HSE06+SOC single point with band energies, 3 runs (18 atoms, 18 k-points, light settings): from 2.0 min (bands at 12 k-points) to 3.1 min (bands at 9 k-points) on 32 vCPUs, summing to 7.6 min.", "BoltzTraP2, band interpolation and Boltzmann transport (18 atoms, 14 bands, 167 irreducible k-points): 5 s on 4 vCPUs (Intel Xeon).", "BoltzTraP2, band interpolation and search for valleys (18 atoms, 14 bands, 167 irreducible k-points): 4 s on 4 vCPUs (Intel Xeon).", "Together these used 5.2 vCPU-hours."]}}